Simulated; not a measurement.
{"formula": "KZn4(BO3)3", "space_group": "P2/c", "property": "relaxed structure and ground state", "method": {"name": "PBE", "program": "VASP 6.6.1", "in_general": "The crystal is relaxed with density functional theory in VASP, a plane-wave PAW code, using PBE, a GGA functional, with spin. DFT starts from a learned potential's guess (PET-MAD or PET-OMat) where that lies near the starting structure, and from the starting structure too where the guess goes far. A few collinear magnetic orders are tried wherever a moment survives, and the relaxation keeps the starting symmetry unless such an order lowers it. All this is at 0 K, for perfectly ordered crystals, without zero-point energy, spin–orbit coupling, a Hubbard U or long-range dispersion forces. VASP gives the energies, forces and stresses, and our own optimiser moves the atoms and the cell, with the stress corrected for the finite cutoff."}, "structure": {"cell": {"a": 7.035, "b": 5.048, "c": 12.789, "beta": 94.12}, "sites": [["K", "2e", 0, 0.1855, 0.25], ["Zn", "4g", 0.2091, 0.3394, 0.5585], ["Zn", "4g", 0.489, 0.1468, 0.1234], ["B", "2f", 0.5, 0.6505, 0.25], ["B", "4g", 0.1851, 0.1458, 0.952], ["O", "2f", 0.5, 0.375, 0.25], ["O", "4g", 0.0322, 0.2361, 0.8925], ["O", "4g", 0.2605, 0.109, 0.4337], ["O", "4g", 0.274, 0.2917, 0.0345], ["O", "4g", 0.41, 0.2124, 0.6671]], "relaxed_in": "PBE", "starting_structure": "a measured one from the Crystallography Open Database", "before_relaxation": {"space_group": "P2/c", "cell": {"a": 6.882, "b": 4.994, "c": 12.575, "beta": 92.95}, "sites": [["K", "2e", 0, 0.2044, 0.25], ["Zn", "4g", 0.2083, 0.3351, 0.5602], ["Zn", "4g", 0.4894, 0.1532, 0.1239], ["B", "2f", 0.5, 0.6592, 0.25], ["B", "4g", 0.1901, 0.1554, 0.9513], ["O", "2f", 0.5, 0.3815, 0.25], ["O", "4g", 0.0417, 0.2567, 0.8897], ["O", "4g", 0.2575, 0.1056, 0.4347], ["O", "4g", 0.2755, 0.2961, 0.035], ["O", "4g", 0.4067, 0.204, 0.668]]}}, "values": {"volume_Å3_per_atom": 13.32, "density_g_per_cm3": 3.5, "formation_energy_eV_per_atom": -1.944, "band_gap_eV": 2.83, "least_direct_gap_eV": 2.87, "magnetic_order": "none"}, "measured": ["Measured at an unlisted temperature: a = 6.882 Å, b = 4.994 Å, c = 12.575 Å and β = 92.95° (Chen et al., Solid State Sciences, 2004; COD 1510922). The relaxed volume is 5.0% larger. In the measured cell, the relaxed fractional coordinates put every atom within 0.13 Å of its measured place."], "notes_on_the_results": {"notes": ["Relaxed KZn₄(BO₃)₃: space group P2/c, 34 atoms in the primitive cell, 13.32 Å³ per atom, 3.50 g/cm³", "Neighbours: K has 8 O (4 at 2.80 to 2.90 and 4 at 3.44 to 3.52 Å) [4 more O at 3.65 to 3.73 Å]. Zn1 and Zn2 have 4 O at 1.92 to 2.03 Å [ZnO₄ tetrahedron, angles 102 to 122°]. B1 and B2 have 3 O at 1.35 to 1.42 Å. O1 and O5 have 1 B at 1.38 to 1.39 Å and 2 Zn at 1.98 to 2.01 Å. O2 has 1 B at 1.35 Å, 1 Zn at 1.92 Å (B–O–Zn 126°) and 2 K at 2.80 and 3.44 Å. O3 has 1 B at 1.42 Å, 2 Zn at 1.97 and 2.03 Å and 1 K at 2.90 Å. O4 has 1 B at 1.40 Å, 2 Zn at 1.95 and 1.97 Å and 1 K at 3.52 Å. The shortest Zn–Zn distance is 3.22 Å, K–B 3.27 Å and K–Zn 3.80 Å.", "Formation energy: −1.944 eV per atom, from bcc K (space group Im-3m), hcp Zn (space group P6_3/mmc), α-rhombohedral B (space group R-3m) and O₂ molecules.", "Magnetism: no moments survive from a start with parallel spins.", "Band gap (PBE): 2.83 eV, indirect, from the zone-boundary point k = (0.5, 0.5, 0) to Γ. The least direct gap is 2.87 eV, at Γ. Here k is in the reciprocal axes of the conventional cell."]}, "run_times": {"this_calculation": ["The learned potential PET-MAD, first guess at the structure, which DFT may not use (34 atoms): 19 s on 4 vCPUs (Intel Xeon).", "VASP, PBE single point, 2 runs (34 atoms): 1.9 min (12 k-points, spin-polarised, light settings) and 2.2 min (48 k-points) on 32 vCPUs (AMD EPYC).", "The learned potential PET-OMat, finite-difference Hessian to precondition DFT's relaxation (34 atoms): 15 s on 4 vCPUs (Intel Xeon).", "VASP, PBE relaxation (34 atoms, 12 k-points, 5 steps): 4.7 min on 32 vCPUs (AMD EPYC).", "VASP, PBE single point with band energies (34 atoms, 24 k-points, bands at 103 k-points): 9.2 min on 32 vCPUs (AMD EPYC).", "Together these used 9.6 vCPU-hours."]}}